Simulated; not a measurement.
{"formula": "Li2ThCl8", "space_group": "C2/m", "property": "band gap", "method": {"name": "HSE06, without phonons or spin–orbit coupling, but for the values that name the coupling", "program": "dft", "known_error": "In our tests on 150 semiconductors to which it gave 1 to 4 eV, HSE06 missed the measured gap by 0.3 eV on average, and was up to about 1 eV too narrow in ionic ones."}, "notes": ["HSE06's band edges were sought on its k-mesh, at points where the ground state's bands lie at or near their edges, and where its own levels pointed to a narrower gap. So a place that symmetry doesn't fix is usually taken from those bands, and is only rough.", "The change that spin–orbit coupling makes to the gap is from HSE06 made self-consistent with it.", "Coordinates of k are in the reciprocal axes of the conventional cell."], "values": {"band_gap_eV": 3.99, "gap_type": "indirect", "valence_top_at": "zone-boundary point k = (0, 1, 0)", "conduction_bottom_at": "zone-boundary point k = (0.5, 0.5, −0.5)", "least_direct_gap_eV": 4.13, "least_direct_gap_at": "near k = (0.75, 0.05, 0.27)", "band_gap_with_spin_orbit_eV": 3.99, "least_direct_gap_with_spin_orbit_eV": 4.12}, "structure": {"cell": {"a": 10.534, "b": 10, "c": 6.606, "beta": 112.78}, "sites": [["Li", "4i", 0.1983, 0, 0.6716], ["Th", "2a", 0, 0, 0], ["Cl", "4i", 0.2431, 0, 0.3539], ["Cl", "4i", 0.4562, 0, 0.8346], ["Cl", "8j", 0.1015, 0.1762, 0.7958]], "relaxed_in": "r²SCAN+rVV10", "starting_structure": "a calculated one from the Alexandria database"}, "ground_state": {"method": "r²SCAN+rVV10", "program": "dft", "energy_above_hull_meV_per_atom": 116, "band_gap_eV": 2.86, "band_gap_with_spin_orbit_eV": 2.86, "magnetic_order": "none"}, "run_times": {"this_property": ["HSE06 single point with band energies, 2 runs (11 atoms): 16 s (12 k-points, bands at 2 k-points) and 26 s (36 k-points, bands at 7 k-points) on 16 vCPUs (Intel Xeon).", "HSE06+SOC single point with band energies (11 atoms, 12 k-points, bands at 2 k-points): 2.3 min on 16 vCPUs (Intel Xeon).", "Together these used 48 vCPU-minutes."]}}